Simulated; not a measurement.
{"material": "amorphous Sc₀.₆Ti₀.₄O₁.₇ on monolayer MoS₂", "family": "amorphous insulators on monolayer channels", "design": {"channel": "MoS2", "host": "Sc", "guest": "Ti", "share": 0.4, "nitrogen": 0}, "what": "one periodic stack of amorphous Sc₀.₆Ti₀.₄O₁.₇ and monolayer MoS₂, with two interfaces", "formula": "Mo12Sc26Ti17H8O77S24", "method": "A stack is periodic, with one perfect trigonal prismatic sheet of 12 formula units between the two faces of a film of the insulator. The film was melted and quenched alone by the learned potential PET-MAD, with every mass set to 25 u, and four hydrogens on each face, which extra anions balance (two H₂O in an oxide). Restraints kept it within 21 Å, the anions apart, and each hydrogen on an anion near its face. That potential, with D3's dispersion, laid the sheet on the film and set the stack's height. Then r²SCAN+rVV10 relaxed its atoms for up to about eight steps at Γ, and r²SCAN at one other k-point lined up the sheet and the film's middle by the potentials at their atoms. The insulator's edges are medians over 6 cells of the glass alone, which PET-MAD quenched and r²SCAN relaxed. They are from PBE0 with 1/ε∞ of exact exchange, in one snapshot of PET-MAD's zero-point and 300 K vibrations. The sheet is cut from the 2H crystal, as r²SCAN+rVV10 relaxes that. Its edges are the free sheet's in HSE06, each moved as spin–orbit coupling moves r²SCAN's. The code is our DFT code, but for the crystal, the spin–orbit shifts and the glass's ε∞, which are VASP's.", "check_against_measurements": {"summary": "This method failed its check, against 20 barriers for holes by photoemission on MoS₂ and WS₂ of one or more layers. A change of insulator was 1.31 eV off (root mean square), where 0.5 was allowed and predicting no change gives 1.28. The values were 1.0 eV off, and the worst, one each of TiO₂ and ZnO, 2.5 eV. Three changes of channel on silica were 0.95 eV off, against 0.57. Six conduction edges by internal photoemission were from 0.4 eV too low to 1.4 eV too high. These figures are from before hydrogen was tethered to the anions in the melt. The channel's gap, which the barrier for electrons subtracts, is unchecked, as are the density, the permittivity and the bonds.", "properties": {}}, "caveats": ["The barriers rest on the dipoles of the film's faces, which the potential and the assumed amount of hydrogen set, and the standard errors leave that out. The potential feels no long-range field, and nothing keeps a film unpolarised. So a stack's barriers are for the film's middle, between faces whose own can differ by 2 eV. An insulator that is grown on a sheet may meet it quite differently, and its screening of the sheet's gap isn't included.", "A stack has a gap if r²SCAN gives it over 0.3 eV at its one k-point. The others are averaged in, and the mean is unsound if they are the majority.", "By our own rule, a cell is partly crystallised if its cations' strongest Bragg peak is over half a perfect crystal's. Glassy ones have 0.15 to 0.4 of it, and some lie between.", "The hybrid's gaps of these glasses can miss those of real films by about 2 eV either way. Silica's is 9.9 eV against a measured 8.9 (Afanas'ev and Stesmans, 2000).", "The quick quench leaves defects in some films, such as molecules of water, or silicon with under four anions."], "this_stack": {"electron_barrier_ev": 1.411, "hole_barrier_ev": 1.734, "r2scan_gap_at_one_k_point_ev": 2.122}, "mean_of_all_stacks": {"electron_barrier_ev": 1.557, "hole_barrier_ev": 1.588, "percent_with_a_gap": 100.0}, "partly_crystallised": false, "strongest_bragg_peak_of_the_cations": 0.279, "closest_pair_across_without_hydrogen": {"atoms": "S–O", "angstrom": 2.94}, "hydrogens_on_no_anion": 0, "oxygens_with_two_or_more_hydrogens": 0, "quench_ps": 14.7, "structure_from_learned_potential": {"lattice_angstrom": [[11.0, 0.0, 0.0], [-5.5, 9.526, 0.0], [0.0, 0.0, 23.567]], "sites_fractional": [["Mo", 0.1774, 0.6624, 0.0689], ["S", 0.8429, 0.3289, 0.0027], ["S", 0.8432, 0.3287, 0.1349], ["Mo", 0.346, 0.9953, 0.0676], ["S", 0.0103, 0.6613, 0.003], ["S", 0.0108, 0.6622, 0.1349], ["Mo", 0.1786, 0.1619, 0.0674], ["S", 0.8433, 0.8279, 0.003], ["S", 0.8441, 0.8286, 0.135], ["Mo", 0.3437, 0.495, 0.0686], ["S", 0.0085, 0.1607, 0.0028], ["S", 0.0106, 0.1636, 0.1328], ["Mo", 0.5098, 0.8288, 0.0687], ["S", 0.1774, 0.4965, 0.0029], ["S", 0.1769, 0.4956, 0.1346], ["Mo", 0.5115, 0.3286, 0.0688], ["S", 0.1777, 0.9945, 0.0019], ["S", 0.1817, 0.996, 0.1328], ["Mo", 0.6768, 0.6611, 0.0693], ["S", 0.3458, 0.3293, 0.0024], ["S", 0.3439, 0.3277, 0.1339], ["Mo", 0.8418, 0.994, 0.0688], ["S", 0.5107, 0.6619, 0.0031], ["S", 0.5096, 0.6626, 0.1348], ["Mo", 0.6768, 0.162, 0.0688], ["S", 0.3438, 0.8274, 0.0023], ["S", 0.3441, 0.8296, 0.1346], ["Mo", 0.8434, 0.495, 0.0691], ["S", 0.5119, 0.1631, 0.0024], ["S", 0.5102, 0.1616, 0.1347], ["Mo", 0.0111, 0.8282, 0.0687], ["S", 0.6775, 0.4954, 0.0031], ["S", 0.6773, 0.4952, 0.1355], ["Mo", 0.0097, 0.3299, 0.0683], ["S", 0.6764, 0.9953, 0.0028], ["S", 0.6761, 0.9954, 0.1348], ["O", 0.2487, 0.0879, 0.7012], ["Sc", 0.6039, 0.6694, 0.7629], ["O", 0.993, 0.2642, 0.7961], ["Ti", 0.6117, 0.2668, 0.3427], ["Sc", 0.1826, 0.1277, 0.4192], ["O", 0.6368, 0.2906, 0.8174], ["Sc", 0.9323, 0.9931, 0.3002], ["Ti", 0.3775, 0.9741, 0.3368], ["O", 0.8925, 0.5947, 0.5235], ["O", 0.1634, 0.5583, 0.7419], ["Sc", 0.9085, 0.6459, 0.6291], ["Sc", 0.5507, 0.9411, 0.7483], ["O", 0.1818, 0.3306, 0.5489], ["O", 0.426, 0.3011, 0.6106], ["Sc", 0.4678, 0.9322, 0.5925], ["O", 0.8859, 0.5874, 0.3848], ["O", 0.7651, 0.8639, 0.7576], ["Ti", 0.8797, 0.063, 0.4665], ["O", 0.07, 0.6043, 0.61], ["O", 0.8079, 0.1568, 0.499], ["O", 0.3221, 0.1778, 0.8222], ["O", 0.9136, 0.3754, 0.7162], ["O", 0.4645, 0.7318, 0.7706], ["O", 0.3034, 0.8039, 0.534], ["O", 0.4835, 0.3114, 0.7201], ["Sc", 0.0994, 0.4368, 0.5928], ["O", 0.6869, 0.8889, 0.4562], ["O", 0.6229, 0.4175, 0.3948], ["Sc", 0.6134, 0.4463, 0.573], ["O", 0.0511, 0.8252, 0.5787], ["Ti", 0.1549, 0.9696, 0.6312], ["O", 0.567, 0.0682, 0.3109], ["Ti", 0.7681, 0.2751, 0.6499], ["Sc", 0.3535, 0.6426, 0.699], ["O", 0.4694, 0.8414, 0.6692], ["O", 0.1449, 0.4681, 0.3963], ["O", 0.8563, 0.1127, 0.2674], ["Sc", 0.3237, 0.9571, 0.4712], ["O", 0.6066, 0.6144, 0.2599], ["O", 0.5465, 0.7912, 0.5667], ["Ti", 0.6648, 0.1977, 0.4796], ["O", 0.3867, 0.8454, 0.4138], ["O", 0.2221, 0.4393, 0.6579], ["O", 0.3925, 0.7999, 0.3072], ["O", 0.7879, 0.9338, 0.6454], ["O", 0.1347, 0.7696, 0.7902], ["O", 0.9693, 0.9166, 0.4332], ["O", 0.1221, 0.5251, 0.5134], ["Sc", 0.0478, 0.795, 0.3832], ["Sc", 0.4614, 0.1293, 0.6847], ["Ti", 0.5035, 0.3265, 0.7982], ["O", 0.8895, 0.7976, 0.3302], ["O", 0.7306, 0.6646, 0.5948], ["Ti", 0.1087, 0.6784, 0.533], ["Ti", 0.2913, 0.6648, 0.3766], ["Sc", 0.9661, 0.4516, 0.3663], ["Ti", 0.7891, 0.5007, 0.4562], ["O", 0.3899, 0.6143, 0.4471], ["O", 0.4202, 0.1745, 0.326], ["O", 0.5678, 0.51, 0.811], ["Sc", 0.7876, 0.2559, 0.788], ["Ti", 0.0071, 0.5778, 0.7569], ["O", 0.2535, 0.9358, 0.2831], ["O", 0.9107, 0.6239, 0.7134], ["O", 0.7542, 0.4285, 0.6284], ["Sc", 0.2978, 0.2905, 0.6814], ["Sc", 0.495, 0.8095, 0.4821], ["O", 0.9072, 0.4763, 0.8217], ["O", 0.2815, 0.1216, 0.4971], ["O", 0.6042, 0.1424, 0.6168], ["O", 0.9099, 0.2656, 0.6093], ["O", 0.2456, 0.35, 0.7557], ["O", 0.4037, 0.9945, 0.753], ["O", 0.0498, 0.3856, 0.2978], ["O", 0.3246, 0.9799, 0.6242], ["O", 0.4505, 0.4267, 0.5165], ["O", 0.0478, 0.017, 0.7879], ["O", 0.154, 0.1253, 0.6054], ["Ti", 0.7439, 0.0859, 0.3252], ["O", 0.1286, 0.1336, 0.3347], ["Sc", 0.226, 0.9944, 0.7773], ["O", 0.7926, 0.2675, 0.3452], ["O", 0.0571, 0.0196, 0.2335], ["O", 0.3109, 0.3311, 0.2649], ["Sc", 0.7236, 0.5734, 0.3242], ["Ti", 0.6448, 0.7642, 0.6221], ["O", 0.6667, 0.1613, 0.7165], ["Sc", 0.7628, 0.8224, 0.3954], ["Sc", 0.1556, 0.221, 0.8239], ["O", 0.0639, 0.2027, 0.4535], ["O", 0.6868, 0.3993, 0.2888], ["Ti", 0.5377, 0.6949, 0.3012], ["Sc", 0.2068, 0.3613, 0.3329], ["O", 0.3115, 0.3451, 0.4094], ["Ti", 0.3055, 0.2609, 0.5477], ["O", 0.8453, 0.375, 0.4434], ["O", 0.7326, 0.6543, 0.4615], ["O", 0.68, 0.8738, 0.3167], ["O", 0.995, 0.8756, 0.6799], ["Sc", 0.9452, 0.0983, 0.6036], ["Ti", 0.9334, 0.9719, 0.7249], ["Sc", 0.2053, 0.4183, 0.4678], ["O", 0.2455, 0.9794, 0.3945], ["O", 0.648, 0.3482, 0.5085], ["O", 0.1399, 0.6778, 0.3563], ["Sc", 0.5092, 0.5, 0.4338], ["O", 0.0104, 0.1591, 0.693], ["O", 0.1726, 0.2986, 0.8975], ["O", 0.3504, 0.5674, 0.3251], ["O", 0.5975, 0.6382, 0.3665], ["O", 0.5617, 0.1489, 0.4175], ["O", 0.6915, 0.0485, 0.8145], ["O", 0.5367, 0.631, 0.6792], ["O", 0.1019, 0.7878, 0.4703], ["Sc", 0.2552, 0.1229, 0.2738], ["Ti", 0.0765, 0.3469, 0.7302], ["Sc", 0.9155, 0.8007, 0.5074], ["O", 0.8551, 0.0506, 0.3799], ["O", 0.5243, 0.0204, 0.5111], ["O", 0.9064, 0.9796, 0.5339], ["H", 0.3971, 0.409, 0.2506], ["H", 0.0399, 0.0707, 0.2039], ["H", 0.9805, 0.3101, 0.2742], ["H", 0.3218, 0.762, 0.2777], ["H", 0.2146, 0.7613, 0.8017], ["H", 0.8293, 0.4851, 0.8359], ["H", 0.7473, 0.0074, 0.8256], ["H", 0.1386, 0.3591, 0.91]]}, "structure_after_r2scan": {"lattice_angstrom": [[11.0, 0.0, 0.0], [-5.5, 9.526, 0.0], [0.0, 0.0, 23.567]], "sites_fractional": [["Mo", 0.2061, 0.68, 0.0627], ["S", 0.8727, 0.3463, 0.9959], ["S", 0.8726, 0.346, 0.1288], ["Mo", 0.374, 0.0131, 0.0616], ["S", 0.0395, 0.6798, 0.9963], ["S", 0.0393, 0.6796, 0.129], ["Mo", 0.2069, 0.1798, 0.0617], ["S", 0.8728, 0.8459, 0.9962], ["S", 0.8711, 0.8438, 0.1286], ["Mo", 0.3727, 0.5123, 0.0619], ["S", 0.0375, 0.1777, 0.9965], ["S", 0.0399, 0.1805, 0.1277], ["Mo", 0.5393, 0.8458, 0.062], ["S", 0.2058, 0.5139, 0.9965], ["S", 0.2065, 0.5129, 0.1286], ["Mo", 0.54, 0.346, 0.0621], ["S", 0.206, 0.0124, 0.9957], ["S", 0.2095, 0.014, 0.1279], ["Mo", 0.7056, 0.6786, 0.0621], ["S", 0.3737, 0.346, 0.9955], ["S", 0.3735, 0.3461, 0.128], ["Mo", 0.8717, 0.0115, 0.0628], ["S", 0.5394, 0.679, 0.9957], ["S", 0.5388, 0.6791, 0.1282], ["Mo", 0.7065, 0.1793, 0.0623], ["S", 0.3726, 0.8454, 0.9957], ["S", 0.3735, 0.8468, 0.1286], ["Mo", 0.8728, 0.5128, 0.0625], ["S", 0.5406, 0.1798, 0.9956], ["S", 0.5397, 0.1793, 0.1285], ["Mo", 0.0396, 0.8462, 0.0627], ["S", 0.7066, 0.5126, 0.9958], ["S", 0.7058, 0.5123, 0.1287], ["Mo", 0.0391, 0.3465, 0.0622], ["S", 0.7064, 0.0125, 0.996], ["S", 0.705, 0.0119, 0.1288], ["O", 0.2378, 0.081, 0.7037], ["Sc", 0.5933, 0.6666, 0.766], ["O", 0.983, 0.2573, 0.7978], ["Ti", 0.6053, 0.2599, 0.344], ["Sc", 0.1734, 0.1212, 0.4201], ["O", 0.628, 0.2877, 0.8189], ["Sc", 0.9251, 0.9851, 0.299], ["Ti", 0.3708, 0.9687, 0.339], ["O", 0.8855, 0.5882, 0.5247], ["O", 0.1535, 0.5518, 0.7444], ["Sc", 0.8986, 0.6399, 0.6317], ["Sc", 0.5395, 0.9369, 0.751], ["O", 0.1692, 0.3219, 0.5505], ["O", 0.4155, 0.2961, 0.6128], ["Sc", 0.4582, 0.9283, 0.5947], ["O", 0.8779, 0.5814, 0.3869], ["O", 0.7551, 0.8607, 0.7597], ["Ti", 0.8715, 0.0562, 0.4682], ["O", 0.0599, 0.5974, 0.612], ["O", 0.7997, 0.1496, 0.5014], ["O", 0.3127, 0.1754, 0.8248], ["O", 0.9035, 0.3706, 0.7188], ["O", 0.453, 0.7275, 0.7726], ["O", 0.2946, 0.799, 0.5364], ["O", 0.4714, 0.3064, 0.7225], ["Sc", 0.0896, 0.4308, 0.5944], ["O", 0.6784, 0.882, 0.4579], ["O", 0.6141, 0.4107, 0.3955], ["Sc", 0.6022, 0.4391, 0.5748], ["O", 0.0403, 0.8175, 0.5815], ["Ti", 0.1444, 0.9632, 0.6341], ["O", 0.5597, 0.0624, 0.3124], ["Ti", 0.758, 0.2701, 0.6522], ["Sc", 0.3441, 0.64, 0.7008], ["O", 0.4544, 0.8392, 0.6722], ["O", 0.1365, 0.4602, 0.3977], ["O", 0.8508, 0.1064, 0.2686], ["Sc", 0.312, 0.9495, 0.4737], ["O", 0.5977, 0.6068, 0.2615], ["O", 0.5344, 0.7841, 0.5693], ["Ti", 0.657, 0.1915, 0.4815], ["O", 0.3777, 0.8393, 0.4159], ["O", 0.2112, 0.4333, 0.66], ["O", 0.3872, 0.7943, 0.3095], ["O", 0.7752, 0.9296, 0.646], ["O", 0.1255, 0.7647, 0.7939], ["O", 0.9594, 0.9094, 0.4349], ["O", 0.1156, 0.521, 0.515], ["Sc", 0.0391, 0.7889, 0.3852], ["Sc", 0.4517, 0.1255, 0.6872], ["Ti", 0.4935, 0.3231, 0.8006], ["O", 0.8832, 0.7921, 0.3318], ["O", 0.7217, 0.658, 0.5959], ["Ti", 0.0998, 0.6728, 0.5355], ["Ti", 0.2835, 0.6577, 0.3788], ["Sc", 0.958, 0.4451, 0.368], ["Ti", 0.7803, 0.494, 0.4582], ["O", 0.3816, 0.608, 0.4481], ["O", 0.412, 0.1674, 0.3281], ["O", 0.5553, 0.5059, 0.8135], ["Sc", 0.7777, 0.2513, 0.7906], ["Ti", 0.9992, 0.5731, 0.7604], ["O", 0.2453, 0.9286, 0.2854], ["O", 0.905, 0.6199, 0.7159], ["O", 0.7437, 0.4238, 0.6305], ["Sc", 0.2844, 0.2824, 0.6836], ["Sc", 0.4862, 0.8037, 0.4844], ["O", 0.9001, 0.4699, 0.8251], ["O", 0.2712, 0.1154, 0.4987], ["O", 0.5941, 0.1387, 0.6186], ["O", 0.9, 0.2602, 0.6121], ["O", 0.2353, 0.3449, 0.7575], ["O", 0.3947, 0.9929, 0.756], ["O", 0.0418, 0.3803, 0.2991], ["O", 0.3155, 0.9769, 0.6262], ["O", 0.4388, 0.4192, 0.518], ["O", 0.0404, 0.0146, 0.7904], ["O", 0.1442, 0.1187, 0.6077], ["Ti", 0.7371, 0.0786, 0.3262], ["O", 0.1201, 0.1258, 0.3352], ["Sc", 0.218, 0.9909, 0.7812], ["O", 0.7853, 0.2599, 0.3468], ["O", 0.0541, 0.0154, 0.2322], ["O", 0.3038, 0.3229, 0.2647], ["Sc", 0.7172, 0.5673, 0.3259], ["Ti", 0.6367, 0.7582, 0.6235], ["O", 0.657, 0.1562, 0.7185], ["Sc", 0.7548, 0.8174, 0.3966], ["Sc", 0.1496, 0.2229, 0.8265], ["O", 0.0554, 0.1961, 0.4542], ["O", 0.6819, 0.3939, 0.2906], ["Ti", 0.5297, 0.6878, 0.3031], ["Sc", 0.199, 0.3542, 0.3331], ["O", 0.3023, 0.3384, 0.4097], ["Ti", 0.294, 0.2532, 0.5498], ["O", 0.837, 0.3684, 0.445], ["O", 0.7237, 0.6459, 0.4633], ["O", 0.6739, 0.8675, 0.3169], ["O", 0.9826, 0.8714, 0.6821], ["Sc", 0.9353, 0.0924, 0.6051], ["Ti", 0.9256, 0.9692, 0.7284], ["Sc", 0.1965, 0.4119, 0.4695], ["O", 0.2368, 0.9728, 0.3966], ["O", 0.6383, 0.3424, 0.5095], ["O", 0.1323, 0.6716, 0.3591], ["Sc", 0.5, 0.4921, 0.4348], ["O", 0.0027, 0.1545, 0.6943], ["O", 0.1926, 0.331, 0.8947], ["O", 0.3415, 0.5602, 0.3265], ["O", 0.59, 0.6324, 0.3682], ["O", 0.558, 0.1429, 0.4184], ["O", 0.6812, 0.0442, 0.8168], ["O", 0.529, 0.6307, 0.6818], ["O", 0.0938, 0.7844, 0.4729], ["Sc", 0.2487, 0.1157, 0.275], ["Ti", 0.0653, 0.3418, 0.7318], ["Sc", 0.9065, 0.7939, 0.5095], ["O", 0.8473, 0.0431, 0.3807], ["O", 0.5144, 0.0141, 0.5124], ["O", 0.8999, 0.9744, 0.5355], ["H", 0.3923, 0.4006, 0.2519], ["H", 0.0405, 0.0713, 0.2038], ["H", 0.9727, 0.3048, 0.2755], ["H", 0.3183, 0.7574, 0.2793], ["H", 0.2026, 0.7552, 0.8088], ["H", 0.823, 0.4785, 0.8405], ["H", 0.7357, 0.0024, 0.8289], ["H", 0.1824, 0.4118, 0.901]]}, "definitions": "The barrier for holes is the channel's valence edge less the insulator's, and that for electrons is the insulator's conduction edge less the channel's. By our own rule, the glass's valence edge passes over one filled level for every 20 anions, which in oxides usually puts it 0.2 to 0.7 eV under the highest, and with nitrogen can put it further. Its conduction edge passes over up to as many empty levels that are spread over fewer than ten atoms.", "run_times": ["r²SCAN and HSE06 on the channel in our DFT code, 2 runs (3 to 12 atoms): 8 to 30 s each on 16 vCPUs (AMD EPYC, Intel Xeon).", "melt, quench and vibrations of the glass with PET-MAD, 6 runs (108 atoms): 1,281 to 2,616 s each on 4 vCPUs (AMD EPYC, Intel Xeon).", "r²SCAN relaxation of the glass in our DFT code, 6 runs (108 atoms): 129 to 663 s each on 16 vCPUs (AMD EPYC, Intel Xeon).", "levels of the glass in our DFT code, once with HSE06 and twice with dielectric-dependent PBE0, 6 runs (108 atoms): 391 to 522 s each on 16 vCPUs (AMD EPYC, Intel Xeon).", "melt and quench of the film with PET-MAD, 16 runs (128 atoms): 1,856 to 2,106 s each on 4 vCPUs (AMD EPYC).", "relaxation of the sheet on the film with PET-MAD and D3, 16 runs (164 atoms): 491 to 1,086 s each on 4 vCPUs (AMD EPYC).", "r²SCAN+rVV10 relaxation of the stack in our DFT code, 16 runs (164 atoms): 78 to 210 s each on 16 vCPUs (AMD EPYC, Intel Xeon)."]}